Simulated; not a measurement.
{"step": "SiH3Cl* → SiH3* + Cl*", "covered_by": "dmap*, 3 in the cell, or 1.9 a nm²", "abbreviations": {"dmap": "1-dimethylamino-2-propoxide, C5H12NO"}, "face": "NiSi(111)", "about": "Part of a network of reactions for the thermal atomic layer deposition of NiSi on itself. The slab was cut from the crystal at rev-vdW-DF2's lattice (a = 5.156, b = 3.364, c = 5.600 Å), and is 8.2 Å thick, with its lowest 57% of atoms held and Ni and Si outermost. In rev-vdW-DF2 it had the lowest surface energy, by only 1 to 3%, of 39 endings of 9 low-index faces that aren't polar, each in its smallest cell, at chemical potentials midway between those of the film's equilibria with its two neighbouring solids. In rev-vdW-DF2's tests of this slab with Cl, CO and an adatom, a finer k-mesh than the energies' moved an energy of adsorption by up to 0.01 eV (0.8%), a wider cell (where the site was the same) by 0.009 eV (0.7%), and more held layers by 0.03 eV (2.3%), where the percentages are of those energies' mean size.", "method": "Plane-wave PAW DFT in our DFT code. rev-vdW-DF2 made the structures and vibrations, from starts that learned potentials proposed, and r²SCAN+rVV10, optB88-vdW and RPBE are single points on those structures. optB88-vdW is close kin to rev-vdW-DF2, so their agreement shows little. RPBE has no dispersion, so it binds large fragments too weakly, to the slab and to each other. A star marks what is adsorbed. Energies are electronic, with no zero-point energy unless they say so. PET-MAD ran with D3 dispersion. The slab is Ni56Si64, with its lowest 68 atoms held, in a cell of 1.54 nm² by 27.5 Å, with a dipole correction. Its k-mesh is 2×2 shifted for structures and 3×3 shifted for energies, which are extrapolated from a Gaussian smearing of 0.2 eV. Each energy had a search for lower electronic states. rev-vdW-DF2's also tested for a magnet, and the other methods have spin only where it found one. In a bond or a structure the slab's atoms are marked (s) and the layer's (l), and z is from the slab's highest atom under the layer alone. Atoms count as bonded within 1.22 times the sum of their covalent radii plus 0.1 Å, and hollows of different stacking aren't told apart. Wavenumbers are with the slab held still, so by the reduced mass the stretch of a bond to one of its atoms is too low, by up to about half where that atom is much the lighter. The layer is held still too, so the stretch of a heavy atom's bond to one of its light atoms can be several times too low. The layer's copies are spectators, and whatever the equation names is added to them. Every structure has that same count, which stay whole on the slab but are arranged anew, and its energy is taken against the layer alone, as its own search arranged it, which needn't be the lowest way. What is added can squeeze the spectators into the rest of a small cell, which can cost more than on a wide face at this coverage. Only a metal atom that is added, bare or in a complex, may bond to spectators, and not if one of its ligands is their like. Any other bond to one counts as another species, and so as another step. Whether such a layer would form, or last at a process's temperature, isn't tested here. Each reactant and product is at its lowest found, in a cell of its own with the whole layer. But SiH3Cl* was sought by landing the free molecule, so a lower form may lie behind a barrier. A path may pass through such a form, and the values still count from the given one.", "the_layer_alone_in_rev-vdW-DF2": {"copies_by_their_bonds": {"N to 1 Si; O to 1 Si": 3}}, "search": "The learned potential PET-MAD began 18 scans and 40 guesses with the bonds half made, tried tops in 64 further arrangements of the spectators, and refined the lowest. DFT tried 2 of its lowest paths, and a lower one may exist. Moves between sites, of the spectators too, are taken to be faster than the step.", "known_errors": ["Against 15 barriers of small molecules on Ru, Rh, Ir and NiAl, derived from measurements (three are those of functionals that match molecular beams, one of them RPBE), the mean absolute error was 0.41 eV (46% of the mean size) in rev-vdW-DF2, 0.50 (55%) in r²SCAN+rVV10, 0.35 (39%) in optB88-vdW and 0.16 (18%) in RPBE. On average rev-vdW-DF2 put the 7 from the gas 0.56 eV (77%) too low, the 5 splittings on the surface 0.29 eV (31%) too low and the 3 recombinations 0.28 eV (22%) too high. In rev-vdW-DF2, 29 differences between them of over 0.2 eV (0.87 on average) were 58% off, and 86% had the right sign. So rev-vdW-DF2 missed our pass mark (0.2 eV and 25%, with differences under 50% off and 85% right in sign). RPBE met it. Trends between faces are barely tested. No measured case had a halogen, a precursor or a large ligand, or was on Mo or a silicide.", "That check is of clean faces. Among spectators only two values were checked, water's binding among O on Ru and CO's barrier to burning among O on Rh (with 0.44 of a layer, against the measured 0.5), and the mean absolute error was 0.18 eV (20% of the mean size) in rev-vdW-DF2, 0.33 (37%) in r²SCAN+rVV10, 0.18 (21%) in optB88-vdW and 0.27 (30%) in RPBE. These are too few for a pass.", "A lower arrangement may exist. A fragment that is no step's reactant has seldom had such a start.", "Of 161 random states and tops on covered faces, a search twice as long from another seed found one lower by over 0.1 eV for 29 (18%), by 1.12 eV at most, and only a higher one for 25. It found one for 1 of the 2 that had none.", "In 14 random cases with no spin in the narrower cells, VASP's r²SCAN+rVV10 gave the saddles' heights over their two ends within 0.008 eV of this program's on average (1.0% of their mean size), and 0.04 eV at worst."], "outcome": "The top is a saddle that was converged on DFT's forces, with a negative curvature along its mode. DFT relaxations from its two sides gave the structures before and after it. Those could stop at 0.05 eV/Å, so either may be a shelf and no true minimum.", "top_above_the_reactants_eV": {"covered": {"rev-vdW-DF2": 0.14, "r²SCAN+rVV10": 0.11, "optB88-vdW": 0.12, "RPBE": 0.23, "range": "0.12 eV, 80% of their mean size (0.03 eV without RPBE)"}, "clean": {"r²SCAN+rVV10": 0.44, "optB88-vdW": 0.55, "RPBE": 0.61}}, "top_above_the_free_molecule_eV": {"covered": {"rev-vdW-DF2": -0.52, "r²SCAN+rVV10": -0.74, "optB88-vdW": -0.57, "RPBE": 0.63, "range": "1.37 eV, 223% of their mean size (0.22 eV without RPBE)", "signs": "differ, but only by RPBE's"}, "clean": {"r²SCAN+rVV10": 0.08, "optB88-vdW": 0.14, "RPBE": 0.79}}, "top_above_the_products_eV": {"covered": {"rev-vdW-DF2": 1.17, "r²SCAN+rVV10": 1.26, "optB88-vdW": 1.2, "RPBE": 1.19, "range": "0.09 eV, 7% of their mean size (0.09 eV without RPBE)"}, "clean": {"r²SCAN+rVV10": 1.97, "optB88-vdW": 1.85, "RPBE": 1.88}}, "reaction_energy_eV": {"covered": {"rev-vdW-DF2": -1.03, "r²SCAN+rVV10": -1.15, "optB88-vdW": -1.07, "RPBE": -0.96, "range": "0.19 eV, 18% of their mean size (0.12 eV without RPBE)", "signs": "agree"}, "clean": {"rev-vdW-DF2": -1.33, "r²SCAN+rVV10": -1.53, "optB88-vdW": -1.3, "RPBE": -1.27}}, "entrance": "PET-MAD pressed the molecule through the layer onto the slab and lifted it off in several ways, and DFT relaxed only the highest point of the lowest one or two, with the height of its centre held and springs that keep its bonds from stretching far, which can raise it. A point whose layer then moved by over 0.8 Å is passed over, so the easiest way in may be lower. It lay 4.4 Å from the slab, and at -0.27 eV against the free molecule in rev-vdW-DF2. So no clear barrier over the gas was seen, but the potential may hide one further in. The layer moved by up to 0.4 Å in that relaxation, so a point further in may lie higher.", "rates": {"about": "By transition-state theory, at kT/h over the highest in free energy of the top and the two sides, with no tunnelling, diffusion or count of equivalent paths. Where two fragments meet, a constant is per site, and is to be multiplied by both coverages. The adsorbate's atoms vibrate harmonically on a rigid slab, with imaginary modes and those under 50 cm⁻¹ raised to that, which understates the entropy of what is loosely bound. They leave out the layer's own vibrations and the entropy of its arrangements.", "°C": [200, 300, 400], "forward": {"rev-vdW-DF2_zero_point_change_to_the_top_eV": -0.01, "rev-vdW-DF2_prefactor_over_the_top_at_300_°C_per_s": "1.6e+12", "log10_rate_constant_per_s": {"rev-vdW-DF2": [10.8, 11.1, 11.3], "r²SCAN+rVV10": [11.2, 11.4, 11.5], "optB88-vdW": [11.0, 11.2, 11.4], "RPBE": [9.9, 10.3, 10.6], "range": [1.3, 1.1, 0.9], "range_without_RPBE": [0.4, 0.3, 0.2]}}, "backward": {"rev-vdW-DF2_zero_point_change_to_the_top_eV": -0.01, "rev-vdW-DF2_prefactor_over_the_top_at_300_°C_per_s": "2.0e+12", "log10_rate_constant_per_s": {"rev-vdW-DF2": [-0.1, 2.1, 3.6], "r²SCAN+rVV10": [-1.0, 1.3, 2.9], "optB88-vdW": [-0.4, 1.8, 3.4], "RPBE": [-0.3, 1.9, 3.5], "range": [0.9, 0.8, 0.7], "range_without_RPBE": [0.9, 0.8, 0.7]}}, "from_the_gas": {"about": "Of an ideal gas that is trapped at every collision, and then either leaves or takes this step, on 15 sites a nm². It assumes a free way to where the path begins, which may be a ready hole in the layer, so the real chance may be orders of magnitude lower.", "collisions_per_site_and_s_at_10_Pa": [9900.0, 9000.0, 8300.0], "log10_chance_per_collision_if_the_way_in_is_free": {"rev-vdW-DF2": [0.0, -0.2, -0.5], "r²SCAN+rVV10": [0.0, 0.0, 0.0], "optB88-vdW": [0.0, -0.1, -0.3], "RPBE": [-11.3, -10.0, -9.0], "range": [11.3, 10.0, 9.0], "range_without_RPBE": [0.0, 0.2, 0.5]}}}, "in_rev-vdW-DF2": {"apart": {"SiH3Cl*": "Si to 1 Ni and 1 Si; H to 1 Ni", "Cl*": "Cl to 1 Si", "SiH3*": "Si to 1 Si"}, "along_the_path": {"before": {"eV_against_the_top_on_the_structures_mesh": -0.14, "parting_Si1–Cl5_Å": 2.44, "bonded": "Si to 1 Ni and 1 Si; H to 1 Ni"}, "top": {"eV_against_the_top_on_the_structures_mesh": 0.0, "parting_Si1–Cl5_Å": 3.55, "bonded": "Si to 1 Ni and 1 Si; H to 1 Ni"}, "after": {"eV_against_the_top_on_the_structures_mesh": -0.09, "parting_Si1–Cl5_Å": 4.39, "bonded": "Si to 1 Ni and 1 Si; H to 1 Ni"}}, "at_the_top": {"bonds_to_the_slab_Å": {"Si1–Si(s)": [2.32], "Si1–Ni(s)": [2.51], "H2–Ni(s)": [1.7]}, "own_bonds_Å": {"Si1–H2": 1.59, "Si1–H3": 1.48, "Si1–H4": 1.48}, "bader_charge_e": -0.68, "bader_charges_e": {"Si1": 1.93, "H2": -0.53, "H3": -0.65, "H4": -0.63, "Cl5": -0.8}, "work_function_eV": {"the_layer_alone": 2.56, "with_it": 3.81}, "wavenumbers_cm-1": "35i 77 131 147 186 311 435 467 560 749 887 1150 1585 2211 2230", "to_the_nearest_spectators_Å": ["Si1–O(l) 2.99", "Cl5–C(l) 3.14", "Si1–H(l) 3.53"], "structure_Å": "Si1 0.00 0.00 1.95; H2 -0.87 -1.24 1.47; H3 1.22 -0.58 2.56; H4 -0.79 0.73 2.98; Cl5 -1.55 -2.64 3.76; Ni(s) -0.69 -1.08 -0.21; Si(s) 0.57 1.01 -0.05; O(l) -2.80 0.74 1.23; C(l) 0.54 -4.66 2.55; H(l) 2.43 2.06 3.48"}}, "notes": ["SiH3Cl* is bound differently on the clean face (no bond to the slab), so the two faces' values are of unlike states.", "Some of the clean face's values are from a cell of another width.", "The two faces' tops are bound in unlike ways, so their difference includes a change of path.", "In RPBE the reactant lies above the free molecule at this structure, so barriers and rates from that state mean little there."], "doubts": ["Some of these results are doubtful; see the notes after them."], "notes_on_the_results": {"doubts": ["In rev-vdW-DF2 the minimum just after the top is shallow, and lies about 1.08 eV above the products' own states. The way on from there wasn't followed, so the barrier may be too low.", "Past the top one product has yet to bond to the surface. DFT didn't follow the rest of the way, so the barrier may be too low."]}, "run_times": ["a search for a fragment's layers with the learned potential PET-MAD (272 atoms): 9,160 s on 16 vCPUs (AMD EPYC).", "anneals by molecular dynamics, and relaxations with a learned potential, and not DFT (177 atoms): 153 s on one shared H100.", "relaxations with a learned potential, and not DFT (177 atoms): 2 s on one shared H100.", "rev-vdW-DF2 relaxation of a slab in our DFT code, 4 runs (177 atoms): 172 to 348 s each on 16 vCPUs (AMD EPYC).", "rev-vdW-DF2 single point on a slab in our DFT code, with a search for lower electronic states, 3 runs (177 atoms): 72 to 1,631 s each on 16 vCPUs (AMD EPYC, Intel Xeon).", "a search for a fragment's poses with the learned potential PET-MAD (125 atoms): 343 s on 16 vCPUs (AMD EPYC).", "a search for a step's saddles with the learned potential PET-MAD, 2 runs (125 to 182 atoms): 2,229 to 3,996 s each on 16 vCPUs (AMD EPYC, Intel Xeon).", "a search for a fragment's poses among spectators with the learned potential PET-MAD (182 atoms): 2,610 s on 16 vCPUs (Intel Xeon).", "rev-vdW-DF2 search for a saddle and its ends in our DFT code, with the learned potential PET-MAD choosing the steps (182 atoms): 4,372 s on 16 vCPUs (Intel Xeon).", "r²SCAN+rVV10 single point on a slab in our DFT code, with a search for lower electronic states, 2 runs (177 to 182 atoms): 454 to 1,168 s each on 16 vCPUs (Intel Xeon).", "optB88-vdW single point on a slab in our DFT code, with a search for lower electronic states, 2 runs (177 to 182 atoms): 128 to 195 s each on 16 vCPUs (Intel Xeon).", "RPBE single point on a slab in our DFT code, with a search for lower electronic states, 2 runs (177 to 182 atoms): 89 to 108 s each on 16 vCPUs (AMD EPYC, Intel Xeon).", "a run of our DFT code that needed more memory (182 atoms): 2,039 s on 16 vCPUs (Intel Xeon).", "rev-vdW-DF2 single point on a slab in our DFT code, with a search for lower electronic states (182 atoms): 358 s on 32 vCPUs (AMD EPYC).", "rev-vdW-DF2 force constants of an adsorbate by finite differences in our DFT code (182 atoms): 1,446 s on 16 vCPUs (AMD EPYC)."]}